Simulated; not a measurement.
{"material": "amorphous Be₀.₇Hf₀.₃O₁.₃ on 4H-SiC", "family": "amorphous insulators on GaN and silicon carbide", "design": {"channel": "4H-SiC", "host": "Be", "guest": "Hf", "share": 0.3, "nitrogen": 0}, "what": "one periodic stack of amorphous Be₀.₇Hf₀.₃O₁.₃ and 4H-SiC(0001), with two interfaces", "formula": "Be35Hf15C120H24O77Si120", "method": "Quenched from the melt with the learned potential PET-MAD, and partly relaxed in r²SCAN with the channel's inner planes held. The barriers use this stack's line-up, HSE06 edges for the channel, and dielectric-dependent PBE0 edges for the vibrating glass. The channel is two mirrored halves, whose backs are capped with hydrogen and face each other across a gap.", "check_against_measurements": {"summary": "Barriers for holes were compared with 18 photoemission values from three groups, mostly of simple oxides on GaN. A change of insulator within one group's values was 0.63 eV off, against 1.03 eV for predicting no change, but among the metal oxides alone it was hardly better than predicting no change. Barriers for electrons failed the same check (1.6 eV off, no better than no change), and oxynitrides, the interface's own dipole and the other properties are unchecked.", "properties": {"barrier for holes": {"bar": "missed, with an error in a change of 0.63 eV, where 0.5 was allowed and predicting no change gives 1.03", "least_change_taken_as_resolved": "0.65 eV"}}, "failed": {"barrier for electrons": "an error in a change of 1.63 eV, against a bar of 0.50 and 1.60 for predicting no change"}}, "known_limit": "Against 12 measured cases on GaN and SiC, ten of this method's conduction edges were within about 0.8 eV, as often high as low. MgO's was about 3 eV too low, and that of an oxide of Al and Ti 1.5 eV too high. So a change in the barrier for electrons between insulators was no better than predicting none.", "caveats": ["By our own rule, a cell is partly crystallised if its cations' strongest Bragg peak is over half a perfect crystal's. Glassy ones have 0.15 to 0.4 of it, and some lie between.", "The hybrid's gaps of these glasses can miss those of real films by about 2 eV either way. Silica's is 9.9 eV against a measured 8.9 (Afanas'ev and Stesmans, 2000), and MgO's barriers on GaN are 2.3 eV for holes and 0.1 for electrons, against a measured 1.2 and 2.8 (Supardan and colleagues, 2019)."], "quench_ps": 13.8, "partly_crystallised": false, "strongest_bragg_peak_of_the_cations": 0.159, "barriers_ev": {"electrons": 1.555, "holes": 2.419}, "r2scan_gap_at_one_k_point_ev": 3.017, "largest_force_left_ev_angstrom": 0.076, "structure_from_learned_potential": {"lattice_angstrom": [[9.228, 5.328, 0.0], [-9.228, 5.328, 0.0], [0.0, 0.0, 43.759]], "sites_fractional": [["Si", 0.9956, 0.4966, 0.6253], ["Si", 0.163, 0.8359, 0.6258], ["Si", 0.9949, 0.9963, 0.6252], ["Si", 0.1634, 0.3344, 0.6248], ["Si", 0.3304, 0.6752, 0.6298], ["Si", 0.3352, 0.1754, 0.6256], ["Si", 0.5023, 0.5048, 0.6254], ["Si", 0.6666, 0.8321, 0.6262], ["Si", 0.4969, 0.0035, 0.6288], ["Si", 0.6684, 0.3395, 0.6253], ["Si", 0.8353, 0.6681, 0.6238], ["Si", 0.833, 0.1599, 0.6289], ["C", 0.1641, 0.6676, 0.6127], ["C", 0.3322, 0.0041, 0.6127], ["C", 0.1643, 0.1662, 0.6121], ["C", 0.3338, 0.5062, 0.6136], ["C", 0.4995, 0.8365, 0.6138], ["C", 0.5013, 0.3379, 0.6108], ["C", 0.667, 0.6677, 0.6112], ["C", 0.8303, 0.9976, 0.6111], ["C", 0.6671, 0.1685, 0.6146], ["C", 0.8332, 0.5011, 0.6102], ["C", 0.9995, 0.8344, 0.6103], ["C", 0.9957, 0.3301, 0.6119], ["Si", 0.1666, 0.6668, 0.5692], ["Si", 0.3333, 0.0008, 0.5691], ["Si", 0.1661, 0.1661, 0.5687], ["Si", 0.3336, 0.5021, 0.5694], ["Si", 0.4997, 0.8339, 0.5697], ["Si", 0.5003, 0.3341, 0.5682], ["Si", 0.6666, 0.6669, 0.5683], ["Si", 0.8325, 0.9996, 0.5686], ["Si", 0.6668, 0.1665, 0.5698], ["Si", 0.8333, 0.5, 0.5679], ["Si", 0.0002, 0.8336, 0.568], ["Si", 0.9985, 0.3321, 0.5688], ["C", 0.1667, 0.5, 0.5545], ["C", 0.3333, 0.8333, 0.5545], ["C", 0.1667, 1.0, 0.5545], ["C", 0.3333, 0.3333, 0.5545], ["C", 0.5, 0.6667, 0.5545], ["C", 0.5, 0.1667, 0.5545], ["C", 0.6667, 0.5, 0.5545], ["C", 0.8333, 0.8333, 0.5545], ["C", 0.6667, 1.0, 0.5545], ["C", 0.8333, 0.3333, 0.5545], ["C", 0.0, 0.6667, 0.5545], ["C", 0.0, 0.1667, 0.5545], ["Si", 0.1667, 0.5, 0.5112], ["Si", 0.3333, 0.8333, 0.5112], ["Si", 0.1667, 1.0, 0.5112], ["Si", 0.3333, 0.3333, 0.5112], ["Si", 0.5, 0.6667, 0.5112], ["Si", 0.5, 0.1667, 0.5112], ["Si", 0.6667, 0.5, 0.5112], ["Si", 0.8333, 0.8333, 0.5112], ["Si", 0.6667, 1.0, 0.5112], ["Si", 0.8333, 0.3333, 0.5112], ["Si", 0.0, 0.6667, 0.5112], ["Si", 0.0, 0.1667, 0.5112], ["C", 0.1667, 0.6667, 0.4968], ["C", 0.3333, 0.0, 0.4968], ["C", 0.1667, 0.1667, 0.4968], ["C", 0.3333, 0.5, 0.4968], ["C", 0.5, 0.8333, 0.4968], ["C", 0.5, 0.3333, 0.4968], ["C", 0.6667, 0.6667, 0.4968], ["C", 0.8333, 0.0, 0.4968], ["C", 0.6667, 0.1667, 0.4968], ["C", 0.8333, 0.5, 0.4968], ["C", 0.0, 0.8333, 0.4968], ["C", 0.0, 0.3333, 0.4968], ["Si", 0.1667, 0.6667, 0.4536], ["Si", 0.3333, 0.0, 0.4536], ["Si", 0.1667, 0.1667, 0.4536], ["Si", 0.3333, 0.5, 0.4536], ["Si", 0.5, 0.8333, 0.4536], ["Si", 0.5, 0.3333, 0.4536], ["Si", 0.6667, 0.6667, 0.4536], ["Si", 0.8333, 0.0, 0.4536], ["Si", 0.6667, 0.1667, 0.4536], ["Si", 0.8333, 0.5, 0.4536], ["Si", 0.0, 0.8333, 0.4536], ["Si", 0.0, 0.3333, 0.4536], ["C", 1.0, 0.5, 0.4394], ["C", 0.1667, 0.8333, 0.4394], ["C", 0.0, 0.0, 0.4394], ["C", 0.1667, 0.3333, 0.4394], ["C", 0.3333, 0.6667, 0.4394], ["C", 0.3333, 0.1667, 0.4394], ["C", 0.5, 0.5, 0.4394], ["C", 0.6667, 0.8333, 0.4394], ["C", 0.5, 1.0, 0.4394], ["C", 0.6667, 0.3333, 0.4394], ["C", 0.8333, 0.6667, 0.4394], ["C", 0.8333, 0.1667, 0.4394], ["Si", 1.0, 0.5, 0.3961], ["Si", 0.1667, 0.8333, 0.3961], ["Si", 0.0, 0.0, 0.3961], ["Si", 0.1667, 0.3333, 0.3961], ["Si", 0.3333, 0.6667, 0.3961], ["Si", 0.3333, 0.1667, 0.3961], ["Si", 0.5, 0.5, 0.3961], ["Si", 0.6667, 0.8333, 0.3961], ["Si", 0.5, 1.0, 0.3961], ["Si", 0.6667, 0.3333, 0.3961], ["Si", 0.8333, 0.6667, 0.3961], ["Si", 0.8333, 0.1667, 0.3961], ["C", 0.1667, 0.6667, 0.3817], ["C", 0.3333, 0.0, 0.3817], ["C", 0.1667, 0.1667, 0.3817], ["C", 0.3333, 0.5, 0.3817], ["C", 0.5, 0.8333, 0.3817], ["C", 0.5, 0.3333, 0.3817], ["C", 0.6667, 0.6667, 0.3817], ["C", 0.8333, 0.0, 0.3817], ["C", 0.6667, 0.1667, 0.3817], ["C", 0.8333, 0.5, 0.3817], ["C", 0.0, 0.8333, 0.3817], ["C", 0.0, 0.3333, 0.3817], ["H", 0.1667, 0.6667, 0.3572], ["H", 0.3333, 0.0, 0.3572], ["H", 0.1667, 0.1667, 0.3572], ["H", 0.3333, 0.5, 0.3572], ["H", 0.5, 0.8333, 0.3572], ["H", 0.5, 0.3333, 0.3572], ["H", 0.6667, 0.6667, 0.3572], ["H", 0.8333, 0.0, 0.3572], ["H", 0.6667, 0.1667, 0.3572], ["H", 0.8333, 0.5, 0.3572], ["H", 0.0, 0.8333, 0.3572], ["H", 0.0, 0.3333, 0.3572], ["Si", 0.9999, 0.4983, 0.0002], ["Si", 0.1686, 0.8378, 0.9987], ["Si", 0.0012, 0.0022, 0.0005], ["Si", 0.1628, 0.3333, 0.9998], ["Si", 0.3359, 0.666, 0.9991], ["Si", 0.3359, 0.1704, 0.9991], ["Si", 0.5012, 0.5018, 0.0001], ["Si", 0.6691, 0.8348, 0.0004], ["Si", 0.5071, 0.0071, 0.9998], ["Si", 0.6659, 0.3391, 0.0003], ["Si", 0.8367, 0.6677, 0.9994], ["Si", 0.8355, 0.1672, 0.0016], ["C", 0.1684, 0.6683, 0.0126], ["C", 0.3367, 0.0029, 0.0132], ["C", 0.1681, 0.1691, 0.0138], ["C", 0.3324, 0.4993, 0.0137], ["C", 0.5009, 0.8354, 0.0138], ["C", 0.5002, 0.3357, 0.0149], ["C", 0.6694, 0.6675, 0.0139], ["C", 0.8345, 0.0004, 0.0153], ["C", 0.67, 0.1727, 0.0143], ["C", 0.8354, 0.502, 0.0142], ["C", 0.0012, 0.8351, 0.0141], ["C", 0.0001, 0.3344, 0.0155], ["Si", 0.1672, 0.6672, 0.0568], ["Si", 0.3339, 0.0004, 0.057], ["Si", 0.1671, 0.1673, 0.0572], ["Si", 0.3329, 0.4997, 0.0573], ["Si", 0.4997, 0.8336, 0.0572], ["Si", 0.4999, 0.3336, 0.0577], ["Si", 0.6674, 0.6668, 0.0573], ["Si", 0.8335, 0.9997, 0.0579], ["Si", 0.6671, 0.1679, 0.0576], ["Si", 0.8336, 0.5003, 0.0575], ["Si", 1.0, 0.8336, 0.0573], ["Si", 0.0002, 0.3336, 0.0581], ["C", 0.1667, 0.5, 0.0718], ["C", 0.3333, 0.8333, 0.0718], ["C", 0.1667, 1.0, 0.0718], ["C", 0.3333, 0.3333, 0.0718], ["C", 0.5, 0.6667, 0.0718], ["C", 0.5, 0.1667, 0.0718], ["C", 0.6667, 0.5, 0.0718], ["C", 0.8333, 0.8333, 0.0718], ["C", 0.6667, 1.0, 0.0718], ["C", 0.8333, 0.3333, 0.0718], ["C", 0.0, 0.6667, 0.0718], ["C", 0.0, 0.1667, 0.0718], ["Si", 0.1667, 0.5, 0.1151], ["Si", 0.3333, 0.8333, 0.1151], ["Si", 0.1667, 1.0, 0.1151], ["Si", 0.3333, 0.3333, 0.1151], ["Si", 0.5, 0.6667, 0.1151], ["Si", 0.5, 0.1667, 0.1151], ["Si", 0.6667, 0.5, 0.1151], ["Si", 0.8333, 0.8333, 0.1151], ["Si", 0.6667, 1.0, 0.1151], ["Si", 0.8333, 0.3333, 0.1151], ["Si", 0.0, 0.6667, 0.1151], ["Si", 0.0, 0.1667, 0.1151], ["C", 0.1667, 0.6667, 0.1295], ["C", 0.3333, 0.0, 0.1295], ["C", 0.1667, 0.1667, 0.1295], ["C", 0.3333, 0.5, 0.1295], ["C", 0.5, 0.8333, 0.1295], ["C", 0.5, 0.3333, 0.1295], ["C", 0.6667, 0.6667, 0.1295], ["C", 0.8333, 0.0, 0.1295], ["C", 0.6667, 0.1667, 0.1295], ["C", 0.8333, 0.5, 0.1295], ["C", 0.0, 0.8333, 0.1295], ["C", 0.0, 0.3333, 0.1295], ["Si", 0.1667, 0.6667, 0.1726], ["Si", 0.3333, 0.0, 0.1726], ["Si", 0.1667, 0.1667, 0.1726], ["Si", 0.3333, 0.5, 0.1726], ["Si", 0.5, 0.8333, 0.1726], ["Si", 0.5, 0.3333, 0.1726], ["Si", 0.6667, 0.6667, 0.1726], ["Si", 0.8333, 0.0, 0.1726], ["Si", 0.6667, 0.1667, 0.1726], ["Si", 0.8333, 0.5, 0.1726], ["Si", 0.0, 0.8333, 0.1726], ["Si", 0.0, 0.3333, 0.1726], ["C", 1.0, 0.5, 0.1869], ["C", 0.1667, 0.8333, 0.1869], ["C", 0.0, 0.0, 0.1869], ["C", 0.1667, 0.3333, 0.1869], ["C", 0.3333, 0.6667, 0.1869], ["C", 0.3333, 0.1667, 0.1869], ["C", 0.5, 0.5, 0.1869], ["C", 0.6667, 0.8333, 0.1869], ["C", 0.5, 1.0, 0.1869], ["C", 0.6667, 0.3333, 0.1869], ["C", 0.8333, 0.6667, 0.1869], ["C", 0.8333, 0.1667, 0.1869], ["Si", 1.0, 0.5, 0.2302], ["Si", 0.1667, 0.8333, 0.2302], ["Si", 0.0, 0.0, 0.2302], ["Si", 0.1667, 0.3333, 0.2302], ["Si", 0.3333, 0.6667, 0.2302], ["Si", 0.3333, 0.1667, 0.2302], ["Si", 0.5, 0.5, 0.2302], ["Si", 0.6667, 0.8333, 0.2302], ["Si", 0.5, 1.0, 0.2302], ["Si", 0.6667, 0.3333, 0.2302], ["Si", 0.8333, 0.6667, 0.2302], ["Si", 0.8333, 0.1667, 0.2302], ["C", 0.1667, 0.6667, 0.2446], ["C", 0.3333, 0.0, 0.2446], ["C", 0.1667, 0.1667, 0.2446], ["C", 0.3333, 0.5, 0.2446], ["C", 0.5, 0.8333, 0.2446], ["C", 0.5, 0.3333, 0.2446], ["C", 0.6667, 0.6667, 0.2446], ["C", 0.8333, 0.0, 0.2446], ["C", 0.6667, 0.1667, 0.2446], ["C", 0.8333, 0.5, 0.2446], ["C", 0.0, 0.8333, 0.2446], ["C", 0.0, 0.3333, 0.2446], ["H", 0.1667, 0.6667, 0.269], ["H", 0.3333, 0.0, 0.269], ["H", 0.1667, 0.1667, 0.269], ["H", 0.3333, 0.5, 0.269], ["H", 0.5, 0.8333, 0.269], ["H", 0.5, 0.3333, 0.269], ["H", 0.6667, 0.6667, 0.269], ["H", 0.8333, 0.0, 0.269], ["H", 0.6667, 0.1667, 0.269], ["H", 0.8333, 0.5, 0.269], ["H", 0.0, 0.8333, 0.269], ["H", 0.0, 0.3333, 0.269], ["Be", 0.9721, 0.4584, 0.6968], ["O", 0.7019, 0.6217, 0.7892], ["Hf", 0.4786, 0.8436, 0.9331], ["O", 0.018, 0.6017, 0.8522], ["Hf", 0.2705, 0.3116, 0.694], ["O", 0.0448, 0.3861, 0.7162], ["O", 0.542, 0.1543, 0.7345], ["O", 0.7605, 0.2689, 0.9182], ["O", 0.354, 0.4178, 0.9172], ["O", 0.5042, 0.5035, 0.865], ["O", 0.5037, 0.8301, 0.8159], ["O", 0.1476, 0.8424, 0.6635], ["Be", 0.8262, 0.1629, 0.7821], ["O", 0.9944, 0.6664, 0.9116], ["O", 0.9644, 0.1477, 0.7773], ["Be", 0.7088, 0.1265, 0.9433], ["Be", 0.3818, 0.1753, 0.8027], ["Be", 0.9095, 0.6368, 0.836], ["O", 0.6772, 0.4022, 0.7576], ["Be", 0.6588, 0.5464, 0.8737], ["O", 0.3226, 0.7033, 0.6666], ["O", 0.1282, 0.1574, 0.7197], ["O", 0.2588, 0.3198, 0.8561], ["O", 0.6793, 0.818, 0.6641], ["O", 0.2711, 0.6467, 0.8419], ["Be", 0.7353, 0.1478, 0.8959], ["O", 0.8352, 0.1239, 0.665], ["Be", 0.3581, 0.5189, 0.7802], ["O", 0.1822, 0.4734, 0.7791], ["O", 0.0019, 0.0121, 0.9626], ["O", 0.0015, 0.3169, 0.8333], ["O", 0.9817, 0.8252, 0.7109], ["Be", 0.9932, 0.1592, 0.9494], ["Be", 0.6204, 0.6679, 0.6819], ["O", 0.1607, 0.8496, 0.9618], ["O", 0.1707, 0.7273, 0.7911], ["Be", 0.7764, 0.7216, 0.8193], ["O", 0.875, 0.5178, 0.7084], ["O", 0.8426, 0.158, 0.9643], ["O", 0.3946, 0.2054, 0.8932], ["Be", 0.5253, 0.823, 0.7533], ["O", 0.6797, 0.8786, 0.7661], ["O", 0.4259, 0.542, 0.8124], ["O", 0.9024, 0.5315, 0.8016], ["Be", 0.4246, 0.558, 0.9383], ["O", 0.0262, 0.0907, 0.8498], ["O", 0.986, 0.1584, 0.9145], ["Be", 0.4226, 0.1585, 0.7176], ["O", 0.455, 0.4512, 0.7604], ["O", 0.3312, 0.8208, 0.9051], ["O", 0.9712, 0.9652, 0.6623], ["Be", 0.01, 0.7104, 0.7873], ["O", 0.6606, 0.3569, 0.9627], ["Be", 0.5271, 0.358, 0.6755], ["O", 0.6645, 0.8333, 0.9635], ["O", 0.8494, 0.6643, 0.9614], ["Be", 0.4782, 0.5744, 0.735], ["O", 0.1598, 0.331, 0.6617], ["Be", 0.4191, 0.6706, 0.8277], ["Hf", 0.8084, 0.8016, 0.7446], ["Be", 0.451, 0.0202, 0.7538], ["O", 0.8034, 0.2249, 0.7524], ["O", 0.9645, 0.4813, 0.6619], ["Hf", 0.8878, 0.0067, 0.8874], ["O", 0.669, 0.0068, 0.9156], ["Be", 0.6886, 0.2712, 0.7473], ["Hf", 0.0789, 0.5206, 0.8158], ["Be", 0.4174, 0.4162, 0.8357], ["O", 0.5007, 0.5033, 0.9627], ["O", 0.473, 0.3355, 0.8123], ["O", 0.0818, 0.9687, 0.8953], ["O", 0.6719, 0.373, 0.6628], ["Be", 0.5411, 0.488, 0.7935], ["O", 0.8325, 0.9738, 0.7144], ["Be", 0.0979, 0.437, 0.9433], ["Hf", 0.211, 0.5636, 0.7375], ["Hf", 0.9467, 0.1709, 0.7324], ["O", 0.4702, 0.3243, 0.7108], ["O", 0.1445, 0.6901, 0.7195], ["O", 0.471, 0.9998, 0.6657], ["Hf", 0.3146, 0.8611, 0.6944], ["O", 0.4206, 0.6583, 0.7573], ["Hf", 0.3387, 0.8741, 0.8161], ["Be", 0.1088, 0.9834, 0.7271], ["O", 0.538, 0.0237, 0.9623], ["Be", 0.8371, 0.1787, 0.836], ["O", 0.8495, 0.6685, 0.6616], ["O", 0.3484, 0.1844, 0.9622], ["Be", 0.8283, 0.9773, 0.6776], ["O", 0.4334, 0.881, 0.7365], ["O", 0.1295, 0.3246, 0.9623], ["O", 0.7926, 0.1168, 0.8674], ["Be", 0.0993, 0.2615, 0.8476], ["O", 0.3613, 0.2227, 0.6625], ["O", 0.336, 0.504, 0.7131], ["Hf", 0.0075, 0.9988, 0.804], ["O", 0.2884, 0.9434, 0.8523], ["O", 0.6716, 0.4804, 0.9067], ["Be", 0.9877, 0.8291, 0.6754], ["Be", 0.3642, 0.4185, 0.8827], ["O", 0.9742, 0.793, 0.8136], ["O", 0.7371, 0.0954, 0.8096], ["Be", 0.5446, 0.3944, 0.7431], ["Be", 0.681, 0.7687, 0.9332], ["O", 0.8187, 0.8269, 0.9143], ["Hf", 0.1569, 0.6562, 0.8876], ["O", 0.914, 0.6749, 0.7568], ["O", 0.5207, 0.5109, 0.6641], ["O", 0.2747, 0.0149, 0.7175], ["Hf", 0.8281, 0.4765, 0.9313], ["O", 0.1197, 0.4881, 0.9102], ["O", 0.4112, 0.0464, 0.7875], ["O", 0.9938, 0.4817, 0.9622], ["O", 0.3453, 0.6563, 0.9613], ["O", 0.0194, 0.9528, 0.7599], ["Be", 0.8291, 0.5147, 0.675], ["Be", 0.6764, 0.9183, 0.8044], ["Hf", 0.2345, 0.0917, 0.8649], ["Hf", 0.4714, 0.3269, 0.9304], ["O", 0.5289, 0.6962, 0.9181], ["O", 0.2221, 0.0991, 0.815], ["O", 0.7912, 0.8785, 0.8189], ["Be", 0.9755, 0.6717, 0.7238], ["Be", 0.788, 0.5387, 0.7762], ["O", 0.7735, 0.6315, 0.8491], ["Hf", 0.0089, 0.8455, 0.9334], ["O", 0.6323, 0.6595, 0.7174]]}, "structure_after_r2scan": {"lattice_angstrom": [[9.228, 5.328, 0.0], [-9.228, 5.328, 0.0], [0.0, 0.0, 43.759]], "sites_fractional": [["Si", 0.9967, 0.4974, 0.6262], ["Si", 0.1624, 0.8349, 0.6251], ["Si", 0.9944, 0.9952, 0.625], ["Si", 0.1628, 0.3327, 0.6256], ["Si", 0.3299, 0.6716, 0.6284], ["Si", 0.3344, 0.1735, 0.6257], ["Si", 0.5012, 0.5024, 0.6256], ["Si", 0.666, 0.8305, 0.6264], ["Si", 0.4956, 0.001, 0.6284], ["Si", 0.6681, 0.3373, 0.6251], ["Si", 0.8342, 0.666, 0.624], ["Si", 0.8326, 0.1592, 0.6288], ["C", 0.164, 0.6669, 0.6124], ["C", 0.3318, 0.003, 0.6125], ["C", 0.1638, 0.1653, 0.6122], ["C", 0.3329, 0.5033, 0.6135], ["C", 0.4996, 0.835, 0.6136], ["C", 0.5008, 0.3363, 0.6109], ["C", 0.6661, 0.666, 0.6114], ["C", 0.8299, 0.9965, 0.6111], ["C", 0.6663, 0.1666, 0.6145], ["C", 0.8334, 0.4998, 0.6104], ["C", 0.9985, 0.8329, 0.6102], ["C", 0.9961, 0.3304, 0.6125], ["Si", 0.1662, 0.6665, 0.569], ["Si", 0.3332, 0.0007, 0.569], ["Si", 0.1659, 0.1659, 0.5688], ["Si", 0.3334, 0.5013, 0.5693], ["Si", 0.5, 0.8338, 0.5696], ["Si", 0.5003, 0.334, 0.5682], ["Si", 0.6665, 0.6665, 0.5684], ["Si", 0.8324, 0.9994, 0.5686], ["Si", 0.6668, 0.1662, 0.5698], ["Si", 0.8335, 0.4998, 0.5681], ["Si", 0.9998, 0.8332, 0.5679], ["Si", 0.9986, 0.3322, 0.5692], ["C", 0.1667, 0.5, 0.5545], ["C", 0.3333, 0.8333, 0.5545], ["C", 0.1667, 1.0, 0.5545], ["C", 0.3333, 0.3333, 0.5545], ["C", 0.5, 0.6667, 0.5545], ["C", 0.5, 0.1667, 0.5545], ["C", 0.6667, 0.5, 0.5545], ["C", 0.8333, 0.8333, 0.5545], ["C", 0.6667, 1.0, 0.5545], ["C", 0.8333, 0.3333, 0.5545], ["C", 0.0, 0.6667, 0.5545], ["C", 0.0, 0.1667, 0.5545], ["Si", 0.1667, 0.5, 0.5112], ["Si", 0.3333, 0.8333, 0.5112], ["Si", 0.1667, 1.0, 0.5112], ["Si", 0.3333, 0.3333, 0.5112], ["Si", 0.5, 0.6667, 0.5112], ["Si", 0.5, 0.1667, 0.5112], ["Si", 0.6667, 0.5, 0.5112], ["Si", 0.8333, 0.8333, 0.5112], ["Si", 0.6667, 1.0, 0.5112], ["Si", 0.8333, 0.3333, 0.5112], ["Si", 0.0, 0.6667, 0.5112], ["Si", 0.0, 0.1667, 0.5112], ["C", 0.1667, 0.6667, 0.4968], ["C", 0.3333, 0.0, 0.4968], ["C", 0.1667, 0.1667, 0.4968], ["C", 0.3333, 0.5, 0.4968], ["C", 0.5, 0.8333, 0.4968], ["C", 0.5, 0.3333, 0.4968], ["C", 0.6667, 0.6667, 0.4968], ["C", 0.8333, 0.0, 0.4968], ["C", 0.6667, 0.1667, 0.4968], ["C", 0.8333, 0.5, 0.4968], ["C", 0.0, 0.8333, 0.4968], ["C", 0.0, 0.3333, 0.4968], ["Si", 0.1667, 0.6667, 0.4536], ["Si", 0.3333, 0.0, 0.4536], ["Si", 0.1667, 0.1667, 0.4536], ["Si", 0.3333, 0.5, 0.4536], ["Si", 0.5, 0.8333, 0.4536], ["Si", 0.5, 0.3333, 0.4536], ["Si", 0.6667, 0.6667, 0.4536], ["Si", 0.8333, 0.0, 0.4536], ["Si", 0.6667, 0.1667, 0.4536], ["Si", 0.8333, 0.5, 0.4536], ["Si", 0.0, 0.8333, 0.4536], ["Si", 0.0, 0.3333, 0.4536], ["C", 1.0, 0.5, 0.4394], ["C", 0.1667, 0.8333, 0.4394], ["C", 0.0, 0.0, 0.4394], ["C", 0.1667, 0.3333, 0.4394], ["C", 0.3333, 0.6667, 0.4394], ["C", 0.3333, 0.1667, 0.4394], ["C", 0.5, 0.5, 0.4394], ["C", 0.6667, 0.8333, 0.4394], ["C", 0.5, 1.0, 0.4394], ["C", 0.6667, 0.3333, 0.4394], ["C", 0.8333, 0.6667, 0.4394], ["C", 0.8333, 0.1667, 0.4394], ["Si", 1.0, 0.5, 0.3961], ["Si", 0.1667, 0.8333, 0.3961], ["Si", 0.0, 0.0, 0.3961], ["Si", 0.1667, 0.3333, 0.3961], ["Si", 0.3333, 0.6667, 0.3961], ["Si", 0.3333, 0.1667, 0.3961], ["Si", 0.5, 0.5, 0.3961], ["Si", 0.6667, 0.8333, 0.3961], ["Si", 0.5, 1.0, 0.3961], ["Si", 0.6667, 0.3333, 0.3961], ["Si", 0.8333, 0.6667, 0.3961], ["Si", 0.8333, 0.1667, 0.3961], ["C", 0.1667, 0.6667, 0.3817], ["C", 0.3333, 0.0, 0.3817], ["C", 0.1667, 0.1667, 0.3817], ["C", 0.3333, 0.5, 0.3817], ["C", 0.5, 0.8333, 0.3817], ["C", 0.5, 0.3333, 0.3817], ["C", 0.6667, 0.6667, 0.3817], ["C", 0.8333, 0.0, 0.3817], ["C", 0.6667, 0.1667, 0.3817], ["C", 0.8333, 0.5, 0.3817], ["C", 0.0, 0.8333, 0.3817], ["C", 0.0, 0.3333, 0.3817], ["H", 0.1667, 0.6667, 0.3572], ["H", 0.3333, 0.0, 0.3572], ["H", 0.1667, 0.1667, 0.3572], ["H", 0.3333, 0.5, 0.3572], ["H", 0.5, 0.8333, 0.3572], ["H", 0.5, 0.3333, 0.3572], ["H", 0.6667, 0.6667, 0.3572], ["H", 0.8333, 0.0, 0.3572], ["H", 0.6667, 0.1667, 0.3572], ["H", 0.8333, 0.5, 0.3572], ["H", 0.0, 0.8333, 0.3572], ["H", 0.0, 0.3333, 0.3572], ["Si", 1.0, 0.4958, 0.0007], ["Si", 0.1682, 0.835, 0.9992], ["Si", 0.0009, 0.9993, 0.0005], ["Si", 0.1631, 0.3312, 1.0], ["Si", 0.3346, 0.6663, 0.9998], ["Si", 0.3357, 0.1671, 0.9995], ["Si", 0.5005, 0.4987, 0.9998], ["Si", 0.6678, 0.8316, 0.0007], ["Si", 0.5069, 0.0036, 0.9997], ["Si", 0.6659, 0.3358, 0.0005], ["Si", 0.8364, 0.6643, 0.9995], ["Si", 0.8357, 0.1645, 0.0015], ["C", 0.1669, 0.6662, 0.0134], ["C", 0.3368, 0.0003, 0.0134], ["C", 0.1682, 0.1669, 0.0138], ["C", 0.3327, 0.4983, 0.0135], ["C", 0.5011, 0.8339, 0.0143], ["C", 0.5, 0.3335, 0.0148], ["C", 0.6688, 0.6646, 0.0138], ["C", 0.8341, 0.9978, 0.0152], ["C", 0.6699, 0.1699, 0.0142], ["C", 0.8349, 0.4991, 0.0143], ["C", 0.0006, 0.8327, 0.0141], ["C", 0.0001, 0.3319, 0.0156], ["Si", 0.1667, 0.6667, 0.0571], ["Si", 0.334, 0.9999, 0.057], ["Si", 0.1671, 0.1669, 0.0572], ["Si", 0.3329, 0.4994, 0.0571], ["Si", 0.4999, 0.8335, 0.0574], ["Si", 0.4998, 0.3333, 0.0576], ["Si", 0.6673, 0.6661, 0.0572], ["Si", 0.8334, 0.9993, 0.0578], ["Si", 0.6671, 0.1673, 0.0575], ["Si", 0.8336, 0.4998, 0.0575], ["Si", 0.9997, 0.8331, 0.0573], ["Si", 1.0, 0.3331, 0.058], ["C", 0.1667, 0.5, 0.0718], ["C", 0.3333, 0.8333, 0.0718], ["C", 0.1667, 1.0, 0.0718], ["C", 0.3333, 0.3333, 0.0718], ["C", 0.5, 0.6667, 0.0718], ["C", 0.5, 0.1667, 0.0718], ["C", 0.6667, 0.5, 0.0718], ["C", 0.8333, 0.8333, 0.0718], ["C", 0.6667, 1.0, 0.0718], ["C", 0.8333, 0.3333, 0.0718], ["C", 0.0, 0.6667, 0.0718], ["C", 0.0, 0.1667, 0.0718], ["Si", 0.1667, 0.5, 0.1151], ["Si", 0.3333, 0.8333, 0.1151], ["Si", 0.1667, 1.0, 0.1151], ["Si", 0.3333, 0.3333, 0.1151], ["Si", 0.5, 0.6667, 0.1151], ["Si", 0.5, 0.1667, 0.1151], ["Si", 0.6667, 0.5, 0.1151], ["Si", 0.8333, 0.8333, 0.1151], ["Si", 0.6667, 1.0, 0.1151], ["Si", 0.8333, 0.3333, 0.1151], ["Si", 0.0, 0.6667, 0.1151], ["Si", 0.0, 0.1667, 0.1151], ["C", 0.1667, 0.6667, 0.1295], ["C", 0.3333, 0.0, 0.1295], ["C", 0.1667, 0.1667, 0.1295], ["C", 0.3333, 0.5, 0.1295], ["C", 0.5, 0.8333, 0.1295], ["C", 0.5, 0.3333, 0.1295], ["C", 0.6667, 0.6667, 0.1295], ["C", 0.8333, 0.0, 0.1295], ["C", 0.6667, 0.1667, 0.1295], ["C", 0.8333, 0.5, 0.1295], ["C", 0.0, 0.8333, 0.1295], ["C", 0.0, 0.3333, 0.1295], ["Si", 0.1667, 0.6667, 0.1726], ["Si", 0.3333, 0.0, 0.1726], ["Si", 0.1667, 0.1667, 0.1726], ["Si", 0.3333, 0.5, 0.1726], ["Si", 0.5, 0.8333, 0.1726], ["Si", 0.5, 0.3333, 0.1726], ["Si", 0.6667, 0.6667, 0.1726], ["Si", 0.8333, 0.0, 0.1726], ["Si", 0.6667, 0.1667, 0.1726], ["Si", 0.8333, 0.5, 0.1726], ["Si", 0.0, 0.8333, 0.1726], ["Si", 0.0, 0.3333, 0.1726], ["C", 1.0, 0.5, 0.1869], ["C", 0.1667, 0.8333, 0.1869], ["C", 0.0, 0.0, 0.1869], ["C", 0.1667, 0.3333, 0.1869], ["C", 0.3333, 0.6667, 0.1869], ["C", 0.3333, 0.1667, 0.1869], ["C", 0.5, 0.5, 0.1869], ["C", 0.6667, 0.8333, 0.1869], ["C", 0.5, 1.0, 0.1869], ["C", 0.6667, 0.3333, 0.1869], ["C", 0.8333, 0.6667, 0.1869], ["C", 0.8333, 0.1667, 0.1869], ["Si", 1.0, 0.5, 0.2302], ["Si", 0.1667, 0.8333, 0.2302], ["Si", 0.0, 0.0, 0.2302], ["Si", 0.1667, 0.3333, 0.2302], ["Si", 0.3333, 0.6667, 0.2302], ["Si", 0.3333, 0.1667, 0.2302], ["Si", 0.5, 0.5, 0.2302], ["Si", 0.6667, 0.8333, 0.2302], ["Si", 0.5, 1.0, 0.2302], ["Si", 0.6667, 0.3333, 0.2302], ["Si", 0.8333, 0.6667, 0.2302], ["Si", 0.8333, 0.1667, 0.2302], ["C", 0.1667, 0.6667, 0.2446], ["C", 0.3333, 0.0, 0.2446], ["C", 0.1667, 0.1667, 0.2446], ["C", 0.3333, 0.5, 0.2446], ["C", 0.5, 0.8333, 0.2446], ["C", 0.5, 0.3333, 0.2446], ["C", 0.6667, 0.6667, 0.2446], ["C", 0.8333, 0.0, 0.2446], ["C", 0.6667, 0.1667, 0.2446], ["C", 0.8333, 0.5, 0.2446], ["C", 0.0, 0.8333, 0.2446], ["C", 0.0, 0.3333, 0.2446], ["H", 0.1667, 0.6667, 0.269], ["H", 0.3333, 0.0, 0.269], ["H", 0.1667, 0.1667, 0.269], ["H", 0.3333, 0.5, 0.269], ["H", 0.5, 0.8333, 0.269], ["H", 0.5, 0.3333, 0.269], ["H", 0.6667, 0.6667, 0.269], ["H", 0.8333, 0.0, 0.269], ["H", 0.6667, 0.1667, 0.269], ["H", 0.8333, 0.5, 0.269], ["H", 0.0, 0.8333, 0.269], ["H", 0.0, 0.3333, 0.269], ["Be", 0.9998, 0.4971, 0.6998], ["O", 0.6958, 0.5768, 0.7948], ["Hf", 0.4732, 0.8318, 0.9333], ["O", 0.0101, 0.5842, 0.8504], ["Hf", 0.2782, 0.3189, 0.6946], ["O", 0.0527, 0.3991, 0.7194], ["O", 0.5344, 0.1266, 0.7328], ["O", 0.7538, 0.2557, 0.918], ["O", 0.3588, 0.4009, 0.9158], ["O", 0.5079, 0.474, 0.8639], ["O", 0.4985, 0.813, 0.815], ["O", 0.1469, 0.8409, 0.6631], ["Be", 0.8139, 0.1282, 0.7798], ["O", 0.9949, 0.6568, 0.911], ["O", 0.9616, 0.1298, 0.7756], ["Be", 0.7071, 0.114, 0.9433], ["Be", 0.3686, 0.1477, 0.8013], ["Be", 0.9298, 0.6649, 0.8419], ["O", 0.6692, 0.3776, 0.757], ["Be", 0.6628, 0.5371, 0.875], ["O", 0.3213, 0.6938, 0.6654], ["O", 0.1379, 0.159, 0.7197], ["O", 0.256, 0.2964, 0.8561], ["O", 0.6781, 0.816, 0.6645], ["O", 0.2643, 0.6313, 0.8407], ["Be", 0.7313, 0.1345, 0.8958], ["O", 0.8349, 0.1235, 0.6649], ["Be", 0.3596, 0.5012, 0.7809], ["O", 0.1866, 0.455, 0.7793], ["O", 0.0024, 0.0069, 0.9627], ["O", 0.0006, 0.2974, 0.8333], ["O", 0.9823, 0.8245, 0.7104], ["Be", 0.9954, 0.1533, 0.9494], ["Be", 0.6194, 0.6647, 0.6819], ["O", 0.1607, 0.8442, 0.9622], ["O", 0.1736, 0.7033, 0.7856], ["Be", 0.7581, 0.6916, 0.8203], ["O", 0.8652, 0.5151, 0.7086], ["O", 0.8437, 0.154, 0.9641], ["O", 0.393, 0.1839, 0.8937], ["Be", 0.5199, 0.8128, 0.7531], ["O", 0.6771, 0.8792, 0.7642], ["O", 0.4204, 0.5217, 0.8136], ["O", 0.913, 0.5025, 0.7933], ["Be", 0.4368, 0.5405, 0.9349], ["O", 0.0165, 0.0685, 0.8494], ["O", 0.9893, 0.1511, 0.9145], ["Be", 0.4251, 0.1475, 0.7156], ["O", 0.4583, 0.4399, 0.7601], ["O", 0.3275, 0.8034, 0.9041], ["O", 0.9699, 0.9629, 0.662], ["Be", 0.0045, 0.6841, 0.7855], ["O", 0.6626, 0.3505, 0.9628], ["Be", 0.5259, 0.3511, 0.675], ["O", 0.6591, 0.8262, 0.9638], ["O", 0.85, 0.6571, 0.9616], ["Be", 0.4809, 0.5698, 0.7362], ["O", 0.162, 0.3301, 0.6625], ["Be", 0.4117, 0.6519, 0.8269], ["Hf", 0.8139, 0.8134, 0.7422], ["Be", 0.4084, 0.9926, 0.7491], ["O", 0.7954, 0.2032, 0.7516], ["O", 0.9718, 0.4901, 0.6629], ["Hf", 0.8849, 0.9963, 0.8886], ["O", 0.672, 0.9951, 0.916], ["Be", 0.6778, 0.2443, 0.7466], ["Hf", 0.0704, 0.4949, 0.8143], ["Be", 0.414, 0.394, 0.8348], ["O", 0.4994, 0.4931, 0.9622], ["O", 0.4601, 0.3062, 0.8114], ["O", 0.0793, 0.9542, 0.8952], ["O", 0.6715, 0.3688, 0.6626], ["Be", 0.5392, 0.4532, 0.793], ["O", 0.8431, 0.9806, 0.7138], ["Be", 0.0983, 0.4321, 0.9441], ["Hf", 0.2222, 0.5798, 0.7418], ["Hf", 0.9582, 0.1839, 0.7319], ["O", 0.4721, 0.3136, 0.7103], ["O", 0.1272, 0.6685, 0.7154], ["O", 0.4664, 0.9923, 0.6655], ["Hf", 0.307, 0.8431, 0.6917], ["O", 0.4294, 0.6501, 0.7606], ["Hf", 0.3295, 0.851, 0.8142], ["Be", 0.1144, 0.9808, 0.7277], ["O", 0.5376, 0.016, 0.962], ["Be", 0.8363, 0.161, 0.8356], ["O", 0.8484, 0.6663, 0.6617], ["O", 0.3485, 0.1763, 0.9625], ["Be", 0.8318, 0.9802, 0.6772], ["O", 0.4039, 0.8419, 0.7356], ["O", 0.1311, 0.3207, 0.9624], ["O", 0.7891, 0.1034, 0.8673], ["Be", 0.0965, 0.2391, 0.8471], ["O", 0.3604, 0.218, 0.6627], ["O", 0.3385, 0.5074, 0.7152], ["Hf", 0.0044, 0.9774, 0.8035], ["O", 0.281, 0.9193, 0.8511], ["O", 0.6733, 0.4716, 0.9075], ["Be", 0.9852, 0.8262, 0.6749], ["Be", 0.368, 0.3919, 0.8816], ["O", 0.9882, 0.7756, 0.8137], ["O", 0.7373, 0.0741, 0.8095], ["Be", 0.545, 0.3827, 0.7421], ["Be", 0.6799, 0.7631, 0.934], ["O", 0.8181, 0.8196, 0.9159], ["Hf", 0.1544, 0.6411, 0.8861], ["O", 0.9007, 0.6688, 0.7567], ["O", 0.5176, 0.5064, 0.6647], ["O", 0.2776, 0.0008, 0.7209], ["Hf", 0.8308, 0.4662, 0.9313], ["O", 0.1143, 0.4772, 0.9106], ["O", 0.3906, 0.0201, 0.7852], ["O", 0.9939, 0.4771, 0.9627], ["O", 0.3383, 0.6652, 0.9623], ["O", 0.0291, 0.9448, 0.7599], ["Be", 0.8294, 0.5087, 0.675], ["Be", 0.6711, 0.8998, 0.8032], ["Hf", 0.2324, 0.0712, 0.865], ["Hf", 0.4748, 0.3093, 0.9304], ["O", 0.5286, 0.6858, 0.9181], ["O", 0.2148, 0.0788, 0.8156], ["O", 0.7853, 0.8495, 0.8141], ["Be", 0.9622, 0.6664, 0.7237], ["Be", 0.784, 0.5157, 0.7752], ["O", 0.7857, 0.6446, 0.8534], ["Hf", 0.0084, 0.8343, 0.9339], ["O", 0.6344, 0.6593, 0.7177]]}, "definitions": "The barrier for holes is the channel's valence edge less the insulator's, and that for electrons is the insulator's conduction edge less the channel's. By our own rule, the glass's valence edge passes over one filled level for every 20 anions, which in oxides usually puts it 0.2 to 0.7 eV under the highest, and with nitrogen can put it further. Its conduction edge passes over up to as many empty levels that are spread over fewer than ten atoms.", "run_times": ["r²SCAN and HSE06 on the channel's crystal (8 atoms): 8 s on 16 vCPUs (Intel Xeon).", "melt, quench and vibrations of the glass with PET-MAD, 6 runs (124 atoms): 1,548 to 3,564 s each on 4 vCPUs (AMD EPYC, Intel Xeon).", "r²SCAN relaxation of the glass in the DFT code, 6 runs (124 atoms): 141 to 421 s each on 16 vCPUs (AMD EPYC, Intel Xeon).", "levels of the glass in the DFT code, once with HSE06 and twice with dielectric-dependent PBE0, 6 runs (124 atoms): 295 to 444 s each on 16 vCPUs (AMD EPYC).", "melt and quench of the insulator on the channel with PET-MAD, 10 runs (295 atoms): 850 to 1,586 s each on 16 vCPUs (AMD EPYC, Intel Xeon).", "r²SCAN relaxation of the stack in the DFT code, 10 runs (391 atoms): 220 to 431 s each on 16 vCPUs (AMD EPYC, Intel Xeon)."]}